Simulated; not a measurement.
{"formula": "LaTiB4", "space_group": "P6/mmm", "property": "plasma frequency and Fermi velocity", "method": {"name": "r²SCAN", "program": "The DFT code and BoltzTraP2 26.3.1", "known_error": "In our tests on 28 metals, its plasma frequencies missed the measured ones by 13% in the median and were mostly too high, most of all in the magnets Fe and FeSn, at 1.7 and 2.6 times the measured."}, "notes": ["BoltzTraP2 interpolated the bands from 240 irreducible k-points. The sums over the Fermi surface are at 300 K, without spin–orbit coupling. The plasma frequency is Drude's, unscreened. All electrons are taken to have one mean free path λ, which isn't calculated. Correlations that make electrons heavier are left out."], "values": {"plasma_frequency_eV": 4.99, "rms_fermi_velocity_1e5_m_per_s": 5.75, "resistivity_times_mean_free_path_1e-16_ohm_m2": 11.9, "lowest_plasma_frequency_eV": 3.27, "highest_plasma_frequency_eV": 5.66, "resistivity_times_mean_free_path_along_best_axis_1e-16_ohm_m2": 9.46, "resistivity_times_mean_free_path_along_worst_axis_1e-16_ohm_m2": 25.0}, "structure": {"cell": {"a": 3.121, "c": 7.751}, "sites": [["La", "1a", 0, 0, 0], ["Ti", "1b", 0, 0, 0.5], ["B", "4h", "1/3", "2/3", 0.2982]], "relaxed_in": "r²SCAN", "starting_structure": "a calculated one from the Open Quantum Materials Database"}, "ground_state": {"method": "r²SCAN", "program": "dft", "energy_above_hull_meV_per_atom": 128, "magnetic_order": "none"}, "notes_on_the_results": {"notes": ["The plasma frequency is 5.66 eV in the ab plane and 3.27 along c, with a root mean square of 4.99. On their own k-mesh, these sums have 0.31 states per eV and atom at the Fermi level.", "The resistivity times λ is 9.46 × 10⁻¹⁶ Ω m² in the ab plane and 25.0 along c, with a harmonic mean of 11.9."]}, "run_times": {"this_property": ["r²SCAN single point with band energies, 3 runs (6 atoms, 845 k-points): from 7 s (bands at 108 k-points) to 12 s (bands at 320 k-points) on 4 vCPUs (Intel Xeon), summing to 29 s.", "BoltzTraP2, band interpolation and Boltzmann transport, 2 runs (6 atoms): 8 s (4 bands, 108 irreducible k-points) and 8 s (5 bands, 240 irreducible k-points) on 4 vCPUs (AMD EPYC).", "Together these used 3.0 vCPU-minutes."]}}